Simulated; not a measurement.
{"formula": "C12H24B2F8Na5NdO21", "space_group": "R32", "property": "electric field gradients and quadrupole couplings", "method": {"name": "r²SCAN+rVV10", "program": "our DFT code", "known_error": "In our tests on 74 crystals, 83 quadrupole couplings of various elements lay typically 10% from the measured ones, and within 25% four times in five, though small ones can be far off."}, "notes": ["The gradients are for atoms at rest. Vzz is the tensor's principal value of largest size. A coupling is the size of eQVzz/h, for the isotope's tabulated quadrupole moment Q (Stone, IAEA, INDC(NDS)-0833, 2021). A site's number counts its element's sites in the structure's order.", "Our tests had no ²H. Where water or a CH₃, NH₃ or NH₄ group turns, a measured coupling is an average, and can be far smaller.", "Any hyperfine field from the 4f moments of Nd is left out.", "The remaining notes are on the crystal's structure and ground state.", "Nd is calculated as trivalent, with its 4f electrons held in the core, so their moment and levels are left out. Its PAW file is pslibrary's, regenerated with an added f projector that was set by agreement with VASP.", "The gap in r²SCAN+rVV10 is usually too narrow, but the 4f levels that are left out, above all Pr's and Tb's, can really lie inside a wide gap, and make the real one narrower still."], "caution": "Some of these results are doubtful; see the notes after them.", "values": {"sites": {"Na1": {"Vzz_1e21_V_per_m2": -0.099, "asymmetry": 0.0, "isotope": "23Na", "quadrupole_coupling_size_MHz": 0.248, "highest_NQR_line_MHz": 0.124}, "Na2": {"Vzz_1e21_V_per_m2": -1.25, "asymmetry": 0.64, "isotope": "23Na", "quadrupole_coupling_size_MHz": 3.14, "highest_NQR_line_MHz": 1.68}, "Nd": {"Vzz_1e21_V_per_m2": null}, "H1": {"Vzz_1e21_V_per_m2": 2.57, "asymmetry": 0.08, "isotope": "2H", "quadrupole_coupling_size_MHz": 0.178, "highest_NQR_line_MHz": 0.137}, "H2": {"Vzz_1e21_V_per_m2": 2.6, "asymmetry": 0.08, "isotope": "2H", "quadrupole_coupling_size_MHz": 0.18, "highest_NQR_line_MHz": 0.139}, "H3": {"Vzz_1e21_V_per_m2": 4.29, "asymmetry": 0.12, "isotope": "2H", "quadrupole_coupling_size_MHz": 0.296, "highest_NQR_line_MHz": 0.231}, "H4": {"Vzz_1e21_V_per_m2": 3.04, "asymmetry": 0.14, "isotope": "2H", "quadrupole_coupling_size_MHz": 0.21, "highest_NQR_line_MHz": 0.165}, "B": {"Vzz_1e21_V_per_m2": -0.186, "asymmetry": 0.0, "Vzz_axis": "along c (towards a neighbouring F)", "isotope": "11B", "quadrupole_coupling_size_MHz": 0.182, "highest_NQR_line_MHz": 0.091}, "C1": {"Vzz_1e21_V_per_m2": 3.83, "asymmetry": 0.35}, "C2": {"Vzz_1e21_V_per_m2": 4.31, "asymmetry": 0.15}, "O1": {"Vzz_1e21_V_per_m2": -19.6, "asymmetry": 0.82, "isotope": "17O", "quadrupole_coupling_size_MHz": 12.1, "highest_NQR_line_MHz": 3.3}, "O2": {"Vzz_1e21_V_per_m2": -11.1, "asymmetry": 0.87, "isotope": "17O", "quadrupole_coupling_size_MHz": 6.88, "highest_NQR_line_MHz": 1.86}, "O3": {"Vzz_1e21_V_per_m2": -14.6, "asymmetry": 0.83, "isotope": "17O", "quadrupole_coupling_size_MHz": 9.05, "highest_NQR_line_MHz": 2.46}, "O4": {"Vzz_1e21_V_per_m2": -13.3, "asymmetry": 0.42, "isotope": "17O", "quadrupole_coupling_size_MHz": 8.21, "highest_NQR_line_MHz": 2.38}, "F1": {"Vzz_1e21_V_per_m2": 14.6, "asymmetry": 0.0}, "F2": {"Vzz_1e21_V_per_m2": 14.4, "asymmetry": 0.12}}}, "structure": {"cell": {"a": 9.41, "c": 28.049}, "sites": [["Na", "6c", 0, 0, 0.3094], ["Na", "9d", 0.3076, 0, 0], ["Nd", "3b", 0, 0, 0.5], ["H", "18f", 0.0137, 0.5869, 0.4462], ["H", "18f", 0.0098, 0.8501, 0.1806], ["H", "18f", -0.0468, 0.6898, 0.3689], ["H", "18f", 0.0941, 0.2096, 0.606], ["B", "6c", 0, 0, 0.0656], ["C", "18f", -0.0083, 0.4825, 0.0999], ["C", "18f", 0.0305, 0.7603, 0.1997], ["O", "9e", 0.7318, 0, 0.5], ["O", "18f", 0.0298, 0.2043, 0.4421], ["O", "18f", 0.0736, 0.8484, 0.6368], ["O", "18f", 0.0737, 0.2352, 0.2676], ["F", "6c", 0, 0, 0.1152], ["F", "18f", 0.0743, 0.9118, 0.9514]], "relaxed_in": "r²SCAN+rVV10", "starting_structure": "a measured one from the Crystallography Open Database"}, "ground_state": {"method": "r²SCAN+rVV10", "program": "our DFT code", "energy_above_hull_meV_per_atom": 119, "magnetic_order_without_4f_moments": "none"}, "notes_on_the_results": {"notes": ["In 10²¹ V/m², Vzz comes out as +1.06 (asymmetry 0.00) at Nd. That isn't given as a value, since the 4f electrons are frozen as a round shell, which leaves out their own gradient.", "By Löwdin's projections, B's p orbital along the axis of Vzz holds 0.51 electrons, and the two across it 0.51 each on average. These counts move charge from anions to cations, so they compare only between sites with like neighbours, and to about 0.03 electron. In our tests an imbalance of under 0.2 electron followed the gradient poorly.", "Where the asymmetry is near 1, Vzz's sign and axis say little.", "The remaining notes are on the crystal's structure and ground state.", "Its volume ends 7% smaller than in the measured structure from which it began."]}, "run_times": {"this_property": ["Our DFT code, r²SCAN+rVV10 single point with electric field gradients (73 atoms, 4×4×4 k-mesh): 43 s on 16 vCPUs (AMD EPYC).", "Our DFT code, r²SCAN+rVV10 single point (73 atoms, 4×4×4 k-mesh): 59 s on 16 vCPUs (AMD EPYC).", "Together these used 27 vCPU-minutes."]}}